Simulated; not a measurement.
{"material": "amorphous Hf₅₇Nb₂₃Ti₂₀ oxide", "nominal_atomic_percent": {"Hf": 18.3, "Nb": 7.38, "O": 67.9, "Ti": 6.42}, "how_its_cells_were_made": "The learned potential PET-MAD-S 1.6 cooled 6 melts of about 99 atoms (starting temperature 4300 to 4500 K) at 94 to 290 K/ps, with its pressure corrected to DFT's, to 45% of their starting temperature, and then to 300 K in a few ps. VASP, in r²SCAN+rVV10 without spin, then relaxed each glass's atoms and volume at 0 K. Springs kept the hot anions from pairing. So fast a quench leaves more disorder than a real glass has, and the composition may really crystallise or unmix.", "cells": 6, "density": {"method": "The volume that VASP's r²SCAN+rVV10 gave after the learned potential's quench.", "known_error": "It was 4% from the measured density (root mean square) in 45 oxide glasses and dense films.", "g_per_cm3": 7.16}, "thermal_conductivity": {"method": "Calculated by the harmonic theory of Allen and Feldman, in r²SCAN+rVV10 without spin, by our plane-wave PAW DFT code. That relaxed each cell's atoms again at its volume, to 0.003 eV/Å, and found its force constants by perturbation theory, at 500 eV and Γ. They were interpolated to 4×4×4 wavevectors, with the long-ranged forces of the Born charges. A mode's diffusivity sums its couplings to the others by the heat flux, and we gave that sum's delta function a Gaussian's standard deviation of 1.1 to 1.2 meV, which is four spacings of the lower half of the modes. The modes have Bose–Einstein statistics, and the structure is frozen at every temperature. Anharmonicity, the long free paths of sound waves, any electrons' heat and a film's interfaces are left out.", "known_error": "It usually reads low, and it failed its check on films. For about 55 bulk oxide glasses at room temperature, it gave a median 0.8 of the measured value, and 0.65 to 1.1 for eight in ten. About a quarter of those were measured as diffusivities, which we multiplied by our own heat capacities. For 19 oxide and nitride films the median was 0.8 too, but that range was 0.5 to 1.6, and it predicted the changes between one laboratory's films no better than assuming none. In–Zn and In–Ga–Zn oxides read 0.45 to 0.75, and no oxide of Hf or Zr could be checked. Other temperatures are nearly unchecked, and the cold values can be much lower still, as Si₃N₄'s was at 100 K.", "numerical_tests": "In tests on three to fourteen oxide cells each, other k-points, a higher cutoff or HSE06 moved the value at 300 K by under 2%. Twice the atoms moved Al₂O₃'s by 2%, and SiO₂'s by −1 ± 8%. VASP's force constants, with our own sum, agreed within 3% in two cells.", "cautions": ["Some of these results are doubtful; see the notes after them."], "at_300_k_w_per_m_k": 0.838, "its_standard_error_over_the_cells": 0.02, "by_cell_at_300_k_w_per_m_k": {"1": 0.811, "2": 0.893, "3": 0.788, "4": 0.827, "5": 0.881, "6": 0.829}, "thermal_diffusivity_at_300_k_mm2_per_s": 0.337, "by_temperature_w_per_m_k": {"100 K": 0.394, "150 K": 0.554, "200 K": 0.678, "250 K": 0.77, "300 K": 0.838, "400 K": 0.926, "500 K": 0.976, "600 K": 1.01}, "notes_on_the_results": {"cautions": ["In cells 2 and 3, some interpolated modes away from Γ are imaginary, and are left out.", "In cell 2, halving or doubling the Gaussian changes the value at 100 K by 13%."]}}, "minimum_thermal_conductivity": {"method": "Cahill and Pohl's formula, for comparison, with the speeds of sound from Voigt's averages of VASP's r²SCAN+rVV10 elastic constants. For those a learned potential proposed how the ions follow a strain.", "known_error": "For about 75 oxides and nitrides, the value at 300 K was a median 1.0 times the measured one, and 0.7 to 1.6 for eight in ten. Such cells' Young's moduli average about a fifth under the measured ones, so the speeds are probably a tenth low.", "longitudinal_and_transverse_speeds_km_per_s": [4.9, 2.58], "at_300_k_w_per_m_k": 0.94, "at_high_temperature_w_per_m_k": 1.0}, "thermodynamics": {"method": "Our harmonic sums over the same r²SCAN+rVV10 modes of our DFT code, at constant volume.", "known_error": "They weren't checked against measurements. They leave out anharmonicity, expansion, the glass transition and the configurational entropy.", "heat_capacity_j_per_g_k": {"100 K": 0.14, "150 K": 0.213, "200 K": 0.271, "250 K": 0.315, "300 K": 0.347, "400 K": 0.389, "500 K": 0.413, "600 K": 0.427}, "vibrational_entropy_at_300_k_j_per_k_and_mole_of_atoms": 19.3, "zero_point_energy_mev_per_atom": 70.5}, "vibrations": {"method": "Our sums over the same harmonic r²SCAN+rVV10 modes and Allen–Feldman diffusivities of our DFT code, with the cells pooled. A participation ratio is 1 where all atoms share a mode's energy equally.", "known_error": "They weren't checked against measurements. In four cells of various glasses, VASP's wavenumbers agreed within about 5 cm⁻¹ (root mean square). So small a cell describes the lowest band poorly, and overstates a localised mode's participation ratio.", "columns": ["per cent of the modes", "their mean diffusivity in mm²/s", "per cent of the conductivity at 300 K", "their mean participation ratio at Γ", "per cent of the infrared intensity at Γ, by the Born charges of every cell"], "by_wavenumber_per_cm": {"0 to 50": [1.9, 0.828, 6.1, 0.16, 0.2], "50 to 100": [6.9, 0.483, 13.1, 0.22, 0.6], "100 to 150": [9.0, 0.378, 13.2, 0.27, 1.8], "150 to 200": [8.6, 0.339, 11.0, 0.37, 3.6], "200 to 250": [8.3, 0.294, 8.7, 0.39, 5.7], "250 to 300": [7.7, 0.29, 7.8, 0.39, 7.2], "300 to 350": [7.2, 0.29, 6.8, 0.39, 10.6], "350 to 400": [7.3, 0.294, 6.5, 0.37, 11.7], "400 to 450": [7.1, 0.295, 6.0, 0.36, 9.6], "450 to 500": [6.6, 0.276, 4.8, 0.33, 9.2], "500 to 550": [6.0, 0.274, 4.0, 0.3, 9.9], "550 to 600": [5.4, 0.273, 3.3, 0.28, 7.9], "600 to 650": [4.5, 0.294, 2.6, 0.28, 6.7], "650 to 700": [3.1, 0.322, 1.8, 0.26, 5.2], "700 to 750": [2.8, 0.379, 1.7, 0.28, 3.0], "750 to 800": [2.6, 0.338, 1.3, 0.25, 2.8], "800 to 850": [2.5, 0.252, 0.8, 0.17, 1.8], "850 to 900": [1.9, 0.195, 0.4, 0.1, 1.8], "900 to 950": [0.6, 0.218, 0.1, 0.04, 0.8]}}, "dielectric_response": {"method": "Perturbation theory in r²SCAN+rVV10 by our DFT code, on a shifted 2×2×2 mesh, with the ions' part from the harmonic modes at Γ. One soft mode can dominate that part in a cell, so these are medians over every cell.", "known_error": "These weren't themselves checked against measurements. In 356 oxide cells both constants were a median 2% above those of a method in VASP, whose static constant erred by about 25% against measured oxides. That one was 1.6 to 1.8 times too high for five of nine films with much La or Zr, and only 0.4 to 0.6 of the four highest measured constants, those of Nb₂O₅, SrTa₂O₆, LaLuO₃ and a bismuth borate.", "electronic_dielectric_constant": 4.69, "static_dielectric_constant": 21.4, "mean_born_charges_e": {"Hf": 5.23, "Nb": 5.84, "O": -2.5, "Ti": 4.89}}, "notes_on_the_results": {"remarks": ["1 of the 6 melts showed Bragg peaks at first, and ended amorphous only when cooled again, faster."]}, "run_times": ["r²SCAN+rVV10 relaxation, perturbation theory with a field and Allen–Feldman sums in our DFT code, 6 runs (96 to 100 atoms): 673 to 868 s each on 16 vCPUs (AMD EPYC)."]}